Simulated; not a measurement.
{"formula": "Ti3MoRh", "space_group": "Cmcm", "property": "orbital make-up of the electronic states", "method": {"name": "r²SCAN, with Löwdin's projections of the states", "program": "our DFT code", "known_error": "In our tests on 61 crystals, our DFT code and VASP agreed within 0.05 eV on a centre and 1 point on a share nine times in ten, but another choice of orbitals often changes a share by 10 to 60% of itself, and typically moves a centre by 0.1 eV, or by 0.3 for an early metal's d and 0.7 for a metal's p."}, "notes": ["Our DFT code projects the states on free atoms' orbitals, made orthogonal by Löwdin's method, and our own script averages over energy, so counts and shares are approximate.", "A shell's centre is the mean energy of the middle 80% of its filled states, over all its element's atoms, and its marks are the means around their 10% and 90% points. Its count includes its share of the bonds, so a formally empty shell has one too.", "Energies are from the Fermi level, and states are counted down to −12 eV, or −17 for Ti 3d and Mo 4d. A shell may have gaps between its marks, so its centre is a mean and needn't be a level. Weight in a distant band can pull a mark far out, and the centre too.", "Densities of states are of both spins, and are converged to about 5%, except beside narrow peaks and in dips. Those at the Fermi level are averaged over about 0.1 eV, so beside a steep edge they take in its tail.", "The rest of the states lies in shells that aren't named, such as most elements' outer s, or in no orbital, as between the atoms. Most metals' empty p shells aren't projected on, so their neighbours' counts and shares take in part of that weight."], "caution": "The crystal's structure or ground state is in some doubt; see the notes after the results.", "values": {"filled_shells": {"Ti 3d": {"electrons_per_atom": 2.8, "centre_eV": -1.67, "lower_mark_eV": -3.8, "upper_mark_eV": -0.3}, "Mo 4d": {"electrons_per_atom": 5.6, "centre_eV": -1.67, "lower_mark_eV": -3.8, "upper_mark_eV": -0.5}, "Rh 4d": {"electrons_per_atom": 8.2, "centre_eV": -3.29, "lower_mark_eV": -4.1, "upper_mark_eV": -1.6}}, "states_at_the_fermi_level_per_eV_per_atom": 0.72, "mean_states_per_eV_per_atom_in_ranges_from_the_fermi_level": {"−1.5 to 0 eV": 1.29, "−0.3 to 0 eV": 0.73, "0 to 0.3 eV": 0.69, "0 to 1.5 eV": 0.89}, "shares_at_the_fermi_level_percent": {"Ti 3d": 69, "Mo 4d": 9, "Rh 4d": 5, "the rest": 16}, "states_at_the_fermi_level_per_eV_per_atom_of_its_element": {"Ti 3d": 0.84, "Mo 4d": 0.34, "Rh 4d": 0.17}}, "structure": {"cell": {"a": 4.429, "b": 15.791, "c": 4.432}, "sites": [["Ti", "4c", 0, 0.0573, 0.25], ["Ti", "4c", 0, 0.2495, 0.25], ["Ti", "4c", 0, 0.4404, 0.25], ["Mo", "4c", 0, 0.85, 0.25], ["Rh", "4c", 0, 0.6501, 0.25]], "relaxed_in": "r²SCAN", "starting_structure": "a calculated one from the Alexandria database"}, "ground_state": {"method": "r²SCAN", "program": "our DFT code", "energy_above_hull_meV_per_atom": 6, "magnetic_order": "antiferromagnetic", "kind_of_order_is_decided_in_this_method": false}, "notes_on_the_results": {"notes": ["Within 1.5 eV of the Fermi level the density of states, per eV and atom and averaged over about 0.1 eV, is highest (1.71) at −1.20 eV. It stays above half of that from −1.58 to −0.28 eV, which reaches beyond those 1.5 eV. Within 1.5 eV of the Fermi level it is lowest (0.38) at +0.60 eV.", "The remaining notes are on the crystal's structure and ground state.", "The magnetic order is undecided, since the lowest states are too close to rank with confidence. DFT often gives a metal weak moments that the real one lacks, so this one's may not be real."]}, "run_times": {"this_property": ["Our DFT code, r²SCAN single point with density of states (20 atoms, 192 k-points, 1,125-point k-mesh for the density of states, spin-polarised): 5.7 min on 16 vCPUs (AMD EPYC)."]}}